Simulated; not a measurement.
{"material": "amorphous SiO₂/largely crystalline HfO₂ with an oxide layer of 75% Sc and 25% V", "family": "dipole layers between amorphous silica and largely crystalline hafnia", "design": {"dopant": "V", "codopant": "Sc", "share": 75}, "added_cations_1e14_per_cm2": {"Sc": 5.44, "V": 1.81}, "method": "Learned potentials made this structure. NEP89 quenched the two films, and PET-MAD relaxed them, and then, with every mass set to 25 u, melted the middle of the stack at 5000 K, held it at 3200 K for 4.5 ps, cooled it to 1400 K in 9 ps and then to 100 K, and relaxed it. r²SCAN at 500 eV (PAW, Γ point, dipole correction) then relaxed it for up to 12 steps, towards 0.12 eV/Å. Atoms tagged 0 stayed where the potentials put them, and those tagged 2 moved as one body. The undoped stacks' and crystalline oxides' values were calculated beforehand in the DFT code, with the same PAW files. A threshold shift is the vacuum step of a blank, which is the same stack with a layer of HfO₂, less this stack's.", "check_against_measurements": "This method missed its check: for six elements, differences between mean shifts were 0.32 V off, where 0.25 was allowed and predicting no change gives 0.44. That supports a large change's direction, and not its size. The other quantities are unchecked. Measured with Sc alone, in other stacks: −0.05 V for a whole film of its oxide, with fixed charge taken out (Adachi et al., ECS Transactions 11(4), 157, 2007). No measured shift was compared for V.", "limits": "There is no silicon channel, gate metal or fixed charge, and the layer was put at the interface by hand. The potentials have no explicit long-range electrostatics. PET-MAD's energies favour large dipoles more than r²SCAN's do, so it probably exaggerates differences between layers. The slab's free faces can set its gap. The melt's height is fixed by an assumed volume for each oxide, which the added thickness mostly repeats.", "note": "This is one small glass. Its step scatters from glass to glass by 0.6 to 1.2 V, depending on the layer, so only the mean of many is a prediction. A state's shares are as the DFT code divides it among the atoms, and another division would give other shares.", "zero_of_the_shifts": "The blank only adds HfO₂ to HfO₂, which should shift nothing, yet its vacuum step lies 0.26 ± 0.05 V from that of the stack with no layer, for an unknown cause. So the zero of these shifts is unsure by about that much, and those from the blank were mostly more negative than the measured ones. This layer's mean shift is negative from the blank and positive from the stack with no layer, so the calculation doesn't show which way it moves a threshold.", "threshold_shift_of_all_cells_V": {"mean": -0.195, "standard_error": 0.083, "cells": 126, "mean_from_the_stack_with_no_layer": 0.074}, "r2SCAN": {"vacuum_step_hafnia_less_silica_eV": -1.719, "slab_gap_eV": 2.448, "highest_filled_state_shares": {"O": 0.95, "Si": 0.01, "Hf": 0.04, "Sc": 0.0, "V": 0.0}, "lowest_empty_state_shares": {"O": 0.28, "Si": 0.0, "Hf": 0.01, "Sc": 0.06, "V": 0.65}, "threshold_shift_V": 0.629, "largest_force_left_eV_per_angstrom": 0.065, "dopants": {"Sc": {"effective_coordination_number": 4.4, "oxygen_bond_angstrom": 2.04, "share_of_its_oxygens_on_Si": 0.23, "share_of_its_oxygens_on_Hf": 0.59}, "V": {"effective_coordination_number": 4.02, "oxygen_bond_angstrom": 1.725, "share_of_its_oxygens_on_Si": 0.0, "share_of_its_oxygens_on_Hf": 0.5}}, "Si_O_Si_bridges": 44, "oxygens_on_one_Si": 8, "O_O_bonds": 0}, "structure_from_the_learned_potentials": {"cell_angstrom": [10.5, 10.5, 29.0], "elements": "O O O Si O O Si Si O O O O O O Si O O Si Si O O O Si O O Si Si Si Si O O O Si Si O O O O O O O O O Si O Si O O O O O O Si Si Si O Si O Si O Si O O Si O Si Si O O O O O O O Hf Hf O O O Hf O O O Hf O Hf Hf O O O O Hf O Hf O O Hf O Hf O Hf O O Hf O Hf O O O O O O Hf O O O O Hf Hf Hf O O O O O Hf O Hf O O O Hf Hf Hf O O Hf O Hf O O O O O O O O O O Sc Sc Sc O Sc Sc O O Sc O V O O O V O O", "tags": "0101010001001100011110011111000000101000011100110011001110000000111100112121111221111222211111112111122221221222211122112221111212112112212211211111111111111111111111", "positions_angstrom": [[1.491, 1.993, 8.734], [2.213, 3.913, 10.29], [9.067, 2.102, 5.228], [4.757, 9.347, 12.816], [9.126, 8.83, 7.386], [3.417, 5.353, 11.99], [10.117, 4.784, 8.11], [3.852, 3.66, 6.397], [1.049, 8.034, 7.453], [5.255, 8.609, 9.874], [8.272, 7.332, 5.386], [5.706, 0.946, 7.955], [7.538, 2.3, 9.498], [0.403, 10.146, 8.807], [5.2, 6.271, 7.012], [8.322, 10.027, 5.191], [3.523, 3.583, 7.958], [0.714, 0.935, 9.679], [2.416, 4.054, 11.904], [1.085, 4.244, 12.771], [1.741, 7.138, 12.763], [2.605, 4.09, 5.485], [10.39, 8.672, 8.389], [1.643, 0.635, 10.986], [4.056, 1.077, 14.914], [8.905, 2.932, 10.187], [6.598, 9.04, 10.65], [1.506, 7.021, 14.407], [1.323, 4.971, 5.86], [8.034, 4.657, 5.582], [4.728, 7.453, 6.006], [4.507, 6.543, 8.459], [7.152, 0.854, 8.706], [3.943, 8.838, 6.302], [2.893, 7.482, 10.272], [4.949, 4.838, 6.308], [9.69, 4.311, 9.626], [9.481, 3.463, 7.406], [6.614, 1.457, 5.51], [8.233, 0.871, 7.488], [0.058, 4.29, 5.12], [7.297, 10.197, 9.767], [2.98, 2.564, 12.436], [3.998, 7.914, 9.14], [1.112, 4.947, 7.488], [1.286, 8.006, 5.84], [9.886, 1.644, 10.207], [3.756, 1.836, 10.07], [4.82, 10.1, 5.875], [6.773, 6.34, 7.273], [8.649, 3.269, 11.765], [10.085, 7.922, 9.773], [9.26, 3.594, 5.789], [5.319, 1.043, 6.365], [2.79, 2.858, 9.195], [4.262, 7.856, 12.403], [3.084, 1.233, 11.445], [9.29, 6.03, 7.471], [9.034, 8.709, 5.762], [0.013, 8.662, 5.112], [8.076, 6.075, 6.389], [2.578, 8.879, 5.452], [1.52, 6.485, 5.363], [8.101, 0.973, 5.865], [7.704, 7.916, 10.83], [3.062, 6.948, 11.831], [9.297, 7.893, 11.225], [9.491, 6.413, 11.792], [3.565, 8.89, 7.881], [4.25, 2.17, 5.969], [6.2, 9.617, 12.116], [9.706, 9.052, 12.299], [6.883, 5.428, 23.182], [10.008, 1.114, 17.206], [4.17, 5.665, 23.281], [4.58, 9.592, 19.495], [4.92, 9.499, 17.437], [4.196, 3.316, 17.829], [5.928, 4.282, 15.608], [4.287, 1.763, 23.321], [8.194, 0.314, 23.323], [8.574, 0.768, 14.532], [6.108, 0.305, 19.847], [9.0, 7.929, 19.794], [4.818, 9.331, 14.401], [6.952, 7.356, 22.495], [1.388, 3.621, 21.712], [5.249, 7.378, 23.714], [10.468, 3.546, 23.301], [0.875, 1.056, 13.982], [2.744, 6.429, 20.224], [3.972, 5.241, 16.25], [0.058, 6.303, 17.487], [3.59, 9.214, 15.942], [8.353, 1.381, 20.93], [4.445, 7.282, 16.13], [9.545, 9.136, 23.116], [7.457, 9.017, 16.604], [4.169, 5.014, 19.392], [9.596, 9.666, 18.929], [9.654, 1.358, 19.27], [8.011, 8.114, 23.888], [8.298, 6.238, 21.35], [9.161, 5.165, 22.875], [5.678, 2.012, 21.888], [2.373, 2.311, 18.44], [2.701, 2.172, 22.239], [4.881, 5.452, 21.466], [1.307, 0.675, 19.274], [2.316, 5.078, 22.718], [2.965, 0.054, 23.48], [8.47, 9.069, 21.406], [6.372, 3.934, 21.733], [8.485, 4.193, 16.949], [3.285, 9.608, 21.102], [2.67, 3.601, 19.988], [10.244, 6.825, 23.361], [4.16, 8.992, 22.951], [2.194, 1.96, 15.065], [8.245, 0.335, 16.505], [4.618, 3.713, 23.796], [5.478, 0.073, 23.441], [8.006, 3.352, 22.78], [9.932, 9.335, 15.974], [0.345, 7.376, 20.053], [5.772, 2.003, 18.538], [5.973, 3.668, 19.771], [9.372, 1.857, 22.658], [7.792, 1.475, 18.252], [0.193, 0.408, 23.268], [6.161, 1.699, 16.409], [6.053, 7.643, 17.437], [6.814, 0.172, 21.815], [1.669, 6.936, 18.588], [3.95, 1.062, 18.885], [2.864, 7.406, 23.177], [1.674, 0.276, 21.748], [6.075, 2.316, 13.664], [1.28, 6.883, 21.969], [5.785, 8.827, 21.548], [0.319, 1.845, 21.196], [0.108, 5.151, 21.372], [0.822, 8.852, 22.084], [2.289, 8.63, 17.838], [0.158, 3.149, 18.913], [1.861, 8.533, 14.949], [8.439, 4.111, 14.28], [3.734, 3.484, 15.038], [10.41, 6.614, 14.617], [9.896, 5.157, 13.071], [10.267, 9.964, 13.982], [0.776, 10.046, 17.504], [1.524, 3.096, 16.614], [10.496, 4.245, 17.337], [9.131, 7.524, 16.432], [5.331, 5.669, 17.846], [7.536, 6.452, 15.678], [8.03, 2.302, 13.358], [2.292, 0.505, 16.518], [7.565, 4.761, 15.663], [2.435, 5.902, 15.103], [5.377, 7.799, 19.268], [8.037, 7.206, 18.26], [5.174, 2.348, 15.088], [3.816, 0.046, 12.226], [2.713, 5.389, 17.846]]}, "structure_after_r2SCAN": {"cell_angstrom": [10.5, 10.5, 29.0], "elements": "O O O Si O O Si Si O O O O O O Si O O Si Si O O O Si O O Si Si Si Si O O O Si Si O O O O O O O O O Si O Si O O O O O O Si Si Si O Si O Si O Si O O Si O Si Si O O O O O O O Hf Hf O O O Hf O O O Hf O Hf Hf O O O O Hf O Hf O O Hf O Hf O Hf O O Hf O Hf O O O O O O Hf O O O O Hf Hf Hf O O O O O Hf O Hf O O O Hf Hf Hf O O Hf O Hf O O O O O O O O O O Sc Sc Sc O Sc Sc O O Sc O V O O O V O O", "tags": "0101010001001100011110011111000000101000011100110011001110000000111100112121111221111222211111112111122221221222211122112221111212112112212211211111111111111111111111", "positions_angstrom": [[1.491, 1.993, 8.734], [2.149, 3.933, 10.283], [9.067, 2.102, 5.228], [4.76, 9.344, 12.74], [9.126, 8.83, 7.386], [3.314, 5.386, 11.986], [10.117, 4.784, 8.11], [3.852, 3.66, 6.397], [1.049, 8.034, 7.453], [5.232, 8.618, 9.86], [8.272, 7.332, 5.386], [5.706, 0.946, 7.955], [7.546, 2.303, 9.497], [0.362, 10.155, 8.808], [5.2, 6.271, 7.012], [8.322, 10.027, 5.191], [3.523, 3.583, 7.958], [0.704, 0.938, 9.672], [2.354, 4.063, 11.895], [1.061, 4.158, 12.856], [1.575, 7.216, 12.564], [2.605, 4.09, 5.485], [10.39, 8.672, 8.389], [1.665, 0.599, 10.938], [3.774, 1.238, 14.66], [8.915, 2.948, 10.164], [6.605, 8.995, 10.597], [1.275, 7.192, 14.197], [1.323, 4.971, 5.86], [8.034, 4.657, 5.582], [4.728, 7.453, 6.006], [4.507, 6.543, 8.459], [7.152, 0.854, 8.706], [3.943, 8.838, 6.302], [2.866, 7.495, 10.224], [4.949, 4.838, 6.308], [9.713, 4.314, 9.62], [9.481, 3.463, 7.406], [6.614, 1.457, 5.51], [8.233, 0.871, 7.488], [0.058, 4.29, 5.12], [7.29, 10.205, 9.775], [2.912, 2.545, 12.38], [3.989, 7.913, 9.123], [1.112, 4.947, 7.488], [1.286, 8.006, 5.84], [9.896, 1.663, 10.235], [3.761, 1.898, 10.037], [4.82, 10.1, 5.875], [6.773, 6.34, 7.273], [8.655, 3.355, 11.723], [10.121, 7.862, 9.733], [9.26, 3.594, 5.789], [5.319, 1.043, 6.365], [2.762, 2.892, 9.186], [4.161, 7.864, 12.424], [3.095, 1.23, 11.369], [9.29, 6.03, 7.471], [9.034, 8.709, 5.762], [0.013, 8.662, 5.112], [8.076, 6.075, 6.389], [2.578, 8.879, 5.452], [1.52, 6.485, 5.363], [8.101, 0.973, 5.865], [7.683, 7.836, 10.651], [2.973, 6.982, 11.783], [9.254, 7.829, 11.125], [9.429, 6.346, 11.685], [3.565, 8.89, 7.881], [4.25, 2.17, 5.969], [6.244, 9.482, 12.099], [9.587, 9.022, 12.169], [6.652, 5.714, 22.843], [9.805, 1.362, 16.9], [3.94, 5.951, 22.943], [4.358, 9.833, 19.19], [4.719, 9.746, 17.149], [3.939, 3.529, 17.463], [5.733, 4.408, 15.412], [4.057, 2.048, 22.982], [7.964, 0.6, 22.985], [8.374, 0.87, 14.311], [5.878, 0.567, 19.52], [8.762, 8.177, 19.462], [4.765, 9.511, 14.306], [6.722, 7.642, 22.157], [1.158, 3.907, 21.374], [5.019, 7.664, 23.376], [10.238, 3.832, 22.962], [0.65, 1.183, 13.726], [2.506, 6.69, 19.924], [3.744, 5.422, 15.994], [-0.151, 6.589, 17.214], [3.365, 9.473, 15.703], [8.116, 1.679, 20.599], [4.165, 7.507, 15.894], [9.315, 9.422, 22.778], [7.234, 9.168, 16.286], [3.906, 5.234, 19.109], [9.276, 9.931, 18.557], [9.426, 1.648, 18.944], [7.781, 8.4, 23.55], [8.067, 6.524, 21.012], [8.93, 5.451, 22.537], [5.448, 2.298, 21.55], [2.137, 2.515, 18.055], [2.471, 2.458, 21.901], [4.651, 5.738, 21.128], [1.048, 0.901, 18.994], [2.086, 5.364, 22.38], [2.735, 0.34, 23.142], [8.24, 9.355, 21.068], [6.142, 4.22, 21.395], [8.258, 4.484, 16.809], [3.046, 9.872, 20.775], [2.448, 3.822, 19.653], [10.014, 7.111, 23.023], [3.93, 9.278, 22.612], [1.94, 2.233, 14.698], [8.051, 0.47, 16.285], [4.388, 3.999, 23.457], [5.248, 0.359, 23.103], [7.775, 3.638, 22.441], [9.724, 9.51, 15.76], [0.126, 7.685, 19.713], [5.534, 2.235, 18.217], [5.706, 3.9, 19.45], [9.142, 2.143, 22.32], [7.563, 1.715, 17.934], [-0.037, 0.694, 22.93], [5.91, 1.859, 16.111], [5.808, 7.853, 17.138], [6.584, 0.458, 21.477], [1.468, 7.203, 18.276], [3.717, 1.305, 18.59], [2.634, 7.692, 22.838], [1.444, 0.562, 21.409], [5.838, 2.456, 13.384], [1.05, 7.169, 21.631], [5.555, 9.112, 21.209], [0.082, 2.146, 20.866], [-0.134, 5.433, 21.022], [0.592, 9.138, 21.746], [2.115, 8.906, 17.56], [-0.023, 3.399, 18.56], [1.613, 8.737, 14.68], [8.288, 4.173, 14.172], [3.556, 3.695, 14.72], [10.199, 6.725, 14.411], [9.787, 5.079, 12.953], [10.091, 10.076, 13.785], [0.554, 10.292, 17.228], [1.283, 3.38, 16.237], [10.309, 4.537, 17.016], [8.888, 7.691, 16.137], [5.083, 5.887, 17.57], [7.298, 6.607, 15.36], [7.803, 2.403, 13.226], [2.045, 0.843, 16.304], [7.348, 4.924, 15.469], [2.209, 6.092, 14.893], [5.184, 8.051, 18.974], [7.808, 7.401, 17.956], [4.923, 2.503, 14.806], [3.908, 0.047, 12.04], [2.459, 5.606, 17.573]]}, "run_times": ["melt and quench of 2 cells with the learned potential PET-MAD, 64 runs (166 atoms): 2,687 to 6,491 s each on 4 vCPUs (AMD EPYC, Intel Xeon).", "r²SCAN relaxation, 128 runs (166 atoms): 112 to 1,077 s each on 16 vCPUs (AMD EPYC, Intel Xeon).", "HSE06 single point, 4 runs (166 atoms): 555 to 1,062 s each on 16 vCPUs (AMD EPYC, Intel Xeon)."]}